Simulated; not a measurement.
{"formula": "C4H3Cl4O4Rb", "space_group": "P-1", "property": "dielectric response", "method": {"name": "r²SCAN perturbation theory for the field, and r²SCAN+rVV10 finite displacements for the vibrations, at 0 K", "program": "dft"}, "notes": ["Any group that turns in the real crystal, and would add to the static permittivity, is held here in one orientation.", "The indices and the reflectance, at normal incidence, hold well below the gap and above the vibrations, and the polarisability is by Clausius and Mossotti's relation. A single permittivity is a mean over directions, and the single index and the reflectance follow from the mean electronic permittivity. The principal indices are listed lowest first, and the birefringence is their spread.", "Tensors have x along a and y in the plane of a and b, and a Born tensor is that of the atom at its site's listed position, with a row for each direction of the field. An element's sites are numbered in the structure's order.", "The listed frequencies are harmonic, at Γ and transverse, with each degenerate set given once. Stability away from Γ wasn't calculated.", "The remaining notes are on the crystal's structure and ground state.", "The gap in r²SCAN+rVV10 is typically 20 to 30% too narrow, by our tests."], "caution": "Some of these results are doubtful; see the notes after them.", "values": {"static_permittivity": 3.71, "electronic_permittivity": 2.56, "ionic_permittivity": 1.16, "refractive_index": 1.6, "principal_refractive_indices": [1.537, 1.6, 1.659], "birefringence": 0.121, "reflectance_below_the_gap": 0.053, "electronic_polarisability_Å3_per_formula_unit": 19.8, "static_permittivity_tensor": [[3.72, 0.14, -0.11], [0.14, 3.29, 0.32], [-0.11, 0.32, 4.13]], "electronic_permittivity_tensor": [[2.71, 0.07, -0.07], [0.07, 2.38, 0.01], [-0.07, 0.01, 2.58]], "born_charges_e": [{"site": "Rb", "mean": 1.28, "tensor": [[1.33, 0.05, -0.09], [0.01, 1.29, -0.04], [-0.06, -0.05, 1.22]]}, {"site": "H1", "mean": 0.07, "tensor": [[-0.01, 0, 0.02], [0.02, 0.15, 0.05], [0.01, 0.02, 0.08]]}, {"site": "H2", "mean": 1.02, "tensor": [[0.38, 0.08, 0.16], [0.19, 0.47, 0.51], [0.7, 0.55, 2.2]]}, {"site": "H3", "mean": 0.06, "tensor": [[0.03, -0.01, 0.01], [-0.05, 0.1, -0.07], [0.01, -0.04, 0.04]]}, {"site": "C1", "mean": 1.58, "tensor": [[1.11, -0.87, 0.43], [-0.95, 1.81, 0.19], [0.3, 0.67, 1.82]]}, {"site": "C2", "mean": 0.74, "tensor": [[1.76, -0.02, -0.28], [0.06, 0.2, -0.24], [-0.24, -0.3, 0.26]]}, {"site": "C3", "mean": 0.78, "tensor": [[1.69, 0.24, -0.52], [0.22, 0.42, 0.15], [-0.46, 0.32, 0.21]]}, {"site": "C4", "mean": 1.56, "tensor": [[1.13, 1.03, 0.01], [1.04, 1.42, -0.2], [-0.04, -0.7, 2.13]]}, {"site": "O1", "mean": -1.19, "tensor": [[-1.26, 0.4, -0.55], [0.62, -1.13, 0.33], [-0.36, -0.01, -1.19]]}, {"site": "O2", "mean": -1.49, "tensor": [[-0.89, -0.49, 0.39], [-0.41, -1.18, 0.32], [-0.11, 0.32, -2.38]]}, {"site": "O3", "mean": -1.37, "tensor": [[-0.77, 0.49, 0.1], [0.26, -1.42, -0.74], [-0.27, -0.84, -1.92]]}, {"site": "O4", "mean": -1.26, "tensor": [[-1.36, -0.7, -0.32], [-0.77, -1.34, -0.25], [-0.03, 0.13, -1.07]]}, {"site": "Cl1", "mean": -0.43, "tensor": [[-0.64, -0.21, 0.28], [-0.07, -0.2, 0.05], [0.18, 0.08, -0.46]]}, {"site": "Cl2", "mean": -0.51, "tensor": [[-0.92, -0.4, 0.07], [-0.24, -0.37, 0.01], [0.06, 0.04, -0.24]]}, {"site": "Cl3", "mean": -0.4, "tensor": [[-0.9, 0.2, -0.1], [0.02, -0.11, 0.03], [-0.02, 0.01, -0.19]]}, {"site": "Cl4", "mean": -0.43, "tensor": [[-0.68, 0.2, 0.39], [0.03, -0.12, -0.08], [0.34, -0.19, -0.48]]}], "infrared_active_frequencies_cm-1": [45, 53, 66, 78, 79, 86, 98, 110, 119, 123, 132, 137, 162, 184, 219, 236, 249, 281, 299, 383, 423, 431, 604, 632, 695, 718, 752, 777, 802, 821, 923, 937, 1201, 1203, 1241, 1255, 1302, 1330, 1373, 1508, 1575, 1685, 2001, 3130, 3134], "permittivity_that_each_adds": [0.04, 0.01, 0.04, 0.01, 0.04, 0.03, 0.06, 0.09, 0.12, 0.02, 0.03, 0.03, 0.02, 0.01, 0.03, 0.0, 0.01, 0.01, 0.01, 0.13, 0.0, 0.02, 0.02, 0.03, 0.0, 0.05, 0.04, 0.01, 0.01, 0.0, 0.0, 0.0, 0.0, 0.0, 0.0, 0.0, 0.01, 0.07, 0.01, 0.0, 0.03, 0.02, 0.08, 0.0, 0.0], "other_optical_frequencies_cm-1": [35, 49, 50, 57, 61, 70, 77, 87, 96, 103, 109, 119, 121, 126, 143, 160, 169, 220, 238, 250, 277, 301, 365, 423, 431, 602, 631, 696, 716, 752, 779, 802, 820, 924, 936, 1199, 1201, 1240, 1256, 1295, 1317, 1385, 1510, 1551, 1705, 1969, 3130, 3134], "highest_polar_longitudinal_frequency_cm-1": 3134}, "structure": {"cell": {"a": 6.25, "b": 7.206, "c": 11.332, "alpha": 85.67, "beta": 74.91, "gamma": 80.8}, "sites": [["Rb", "2i", 0.2196, 0.2351, 0.4581], ["H", "2i", 0.1534, 0.067, 0.831], ["H", "2i", 0.298, 0.6796, 0.5662], ["H", "2i", 0.2875, 0.87, 0.204], ["C", "2i", 0.1897, 0.8629, 0.695], ["C", "2i", 0.1961, 0.9157, 0.8216], ["C", "2i", 0.3342, 0.7299, 0.2404], ["C", "2i", 0.3645, 0.7432, 0.3701], ["O", "2i", 0.0571, 0.9594, 0.6445], ["O", "2i", 0.2708, 0.6329, 0.4537], ["O", "2i", 0.3198, 0.7109, 0.6532], ["O", "2i", 0.4782, 0.8626, 0.3824], ["Cl", "2i", 0.025, 0.1913, 0.0757], ["Cl", "2i", 0.1203, 0.5956, 0.2351], ["Cl", "2i", 0.4532, 0.8434, 0.8602], ["Cl", "2i", 0.4037, 0.3635, 0.8564]], "relaxed_in": "r²SCAN+rVV10", "starting_structure": "a measured one from the Crystallography Open Database"}, "ground_state": {"method": "r²SCAN+rVV10", "program": "dft", "energy_above_hull_meV_per_atom": 183, "magnetic_order": "none"}, "notes_on_the_results": {"notes": ["Light that passes straight through the layers has indices of 1.538 and 1.650, which differ by 0.112.", "For a field straight across the layers the static permittivity is 4.13. Of the 1.16 that the ions add to the mean permittivity, 0.13 comes from the vibration at 383 cm⁻¹ (kinetic energy 46% O, 28% C and 21% Cl) and 0.12 from that at 119 cm⁻¹ (33% O, 31% Cl and 27% Rb). The polar vibrations' mean frequency, weighted by what each adds and taken over inverse squares, is 144 cm⁻¹. That leaves out those under 66 cm⁻¹, which together add only 0.05.", "The lowest optical vibration's kinetic energy is 77% Cl, and the highest one's 92% H.", "A proton lies in a short hydrogen bond, which harmonic vibrations describe poorly.", "The structure's symmetry forbids piezoelectricity.", "The remaining notes are on the crystal's structure and ground state.", "The crystal's relaxation moved far from the starting structure.", "Its volume ends 8% smaller than in the measured structure from which it began. The calculation leaves out thermal and zero-point expansion."], "on_the_method": {"known_error": "In our tests against measurements, in r²SCAN, electronic permittivities of main-group and closed-shell compounds were typically 4% too high (65 crystals), and static ones under 20 were 4% off (85, mostly measured at room temperature), but no tested crystal was molecular or hydrogen-bonded."}}, "run_times": {"this_property": ["r²SCAN+rVV10 finite-difference Γ-point phonons with their ground state (32 atoms, 24 k-points): 5.8 min on 16 vCPUs (AMD EPYC).", "r²SCAN DFPT permittivity and Born charges with their ground state (32 atoms, 24 k-points, further k-points of its own for the field's response): 17 s on 16 vCPUs (AMD EPYC).", "Together these used 98 vCPU-minutes."]}}